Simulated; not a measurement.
{"step": "MoO(NH)(OH)Cl* → MoO(OH)Cl* + NH*", "face": "β-Mo₂N(001)", "about": "Part of a network of reactions for the thermal atomic layer deposition of Mo2N on itself. The slab was cut from the crystal at rev-vdW-DF2's lattice (a = 4.244, c = 7.987 Å), and is 10.3 Å thick, with its lowest 67% of atoms held and Mo and N outermost. In rev-vdW-DF2 it had the lowest surface energy of 12 endings with the film's own formula, of 8 low-index faces that aren't polar, each in its smallest cell. In rev-vdW-DF2's tests of this slab with Cl, CO and an adatom, a finer k-mesh than the energies' moved an energy of adsorption by up to 0.03 eV (1.3%), a wider cell (where the site was the same) by 0.01 eV (0.4%), and more held layers by 0.01 eV (0.6%), where the percentages are of those energies' mean size. In rev-vdW-DF2 3.5% of the bulk crystal's phonon modes are imaginary, down to 125i cm⁻¹, so it may distort, though this slab didn't. By that functional's static energies this ending would take up more N wherever the film is stable, so a lone fragment here binds to a face that would probably be partly covered. Vibrations are taken on a rigid slab, so by the reduced mass the stretch of a bond to one of its N, other than H's, can be a quarter or more too low. The film is taken to be this form of the crystal, though it may grow in another, or be amorphous.", "method": "Plane-wave PAW DFT in our DFT code. rev-vdW-DF2 made the structures and vibrations, from starts that learned potentials proposed, and r²SCAN+rVV10, optB88-vdW and RPBE are single points on those structures. optB88-vdW is close kin to rev-vdW-DF2, so their agreement shows little, and RPBE has no dispersion, so it binds large fragments too weakly. A star marks what is adsorbed. Each fragment is alone in its cell on a clean face, where a film that grows is crowded and rough. Energies are electronic, with no zero-point energy unless they say so. The slab is Mo72N36, with its lowest 72 atoms held, in a cell of 1.08 nm² by 27.5 Å, with a dipole correction. Its k-mesh is 2×2 shifted for structures and 3×3 shifted for energies, which are extrapolated from a Gaussian smearing of 0.2 eV. Each energy had a search for lower electronic states. rev-vdW-DF2's also tested for a magnet, and the other methods have spin only where it found one. Wavenumbers are with the slab held still, so by the reduced mass the stretch of a bond to one of its atoms is too low, by up to about half where that atom is much the lighter. Reactants and products are each at their lowest found, and apart, from runs that aren't among those timed here. Atoms count as bonded within 1.22 times the sum of their covalent radii plus 0.1 Å, and hollows of different stacking aren't told apart.", "search": "The learned potential PET-MAD began 18 scans and 40 guesses with the bonds half made, and refined the lowest, which it also tried at 24 other places. Another learned potential climbed from 32 copies of the lowest tops. DFT tried 3 of the lowest paths, and a lower one may exist. Moves between sites and conformers are taken to be faster than the step. One calculator jumped between all these structures, which is the likely cause of any warning on its trajectory's energy.", "known_errors": ["Against 15 barriers of small molecules on Ru, Rh, Ir and NiAl, derived from measurements (three are those of functionals that match molecular beams, one of them RPBE), the mean absolute error was 0.41 eV (46% of the mean size) in rev-vdW-DF2, 0.50 (55%) in r²SCAN+rVV10, 0.35 (39%) in optB88-vdW and 0.16 (18%) in RPBE. On average rev-vdW-DF2 put the 7 from the gas 0.56 eV (77%) too low, the 5 splittings on the surface 0.29 eV (31%) too low and the 3 recombinations 0.28 eV (22%) too high. In rev-vdW-DF2, 29 differences between them of over 0.2 eV (0.87 on average) were 58% off, and 86% had the right sign. So rev-vdW-DF2 missed our pass mark (0.2 eV and 25%, with differences under 50% off and 85% right in sign). RPBE met it. Trends between faces are barely tested. No measured case had a halogen, a precursor or a large ligand, or was on Mo or a silicide.", "In all 26 whole reactions that were checked against tabulated enthalpies (of metal halides, carbonyls and RuO₄), all four methods put the way from the gaseous precursor to the film too far uphill, by a mean 1.6 to 1.9 eV a molecule (47% to 57% of the mean size). Their spread doesn't show this error, and how it's shared among the steps is unknown.", "A random 162 steps were searched again on PET-MAD alone, about three times as hard and from another seed. In rev-vdW-DF2 its top was over 0.1 eV lower (about 14% of a typical barrier) in 24, and that much higher in 11. Only 10 of the lower ones were converged saddles that lead to the products, and those were at most 0.5 eV lower.", "As a test of the program alone, VASP made r²SCAN+rVV10 single points on the same structures for 1099 steps of smaller fragments without spin. Its barriers differed from our DFT code's by a mean 0.004 eV (0.6% of their mean size), and by at most 0.03."], "outcome": "The top is a saddle that was converged on DFT's forces, with a negative curvature along its mode. DFT relaxations from its two sides gave the structures before and after it. Those could stop at 0.05 eV/Å, so either may be a shelf and no true minimum.", "top_above_the_reactants_eV": {"rev-vdW-DF2": 1.43, "r²SCAN+rVV10": 1.49, "optB88-vdW": 1.4, "RPBE": 1.47, "range": "0.09 eV, 6% of their mean size (0.09 eV without RPBE)"}, "reaction_energy_eV": {"rev-vdW-DF2": 0.28, "r²SCAN+rVV10": 0.36, "optB88-vdW": 0.3, "RPBE": 0.42, "range": "0.14 eV, 41% of their mean size (0.08 eV without RPBE)", "signs": "agree"}, "rates": {"about": "By transition-state theory, at kT/h over the highest in free energy of the top and the two sides, with no tunnelling, diffusion or count of equivalent paths. Where two fragments meet, a constant is per site, and is to be multiplied by both coverages. The adsorbate's atoms vibrate harmonically on a rigid slab, with imaginary modes and those under 50 cm⁻¹ raised to that, which understates the entropy of what is loosely bound.", "°C": [200, 300, 400], "forward": {"rev-vdW-DF2_zero_point_change_to_the_top_eV": -0.02, "rev-vdW-DF2_prefactor_over_the_top_at_300_°C_per_s": "7.9e+12", "log10_rate_constant_per_s": {"rev-vdW-DF2": [-2.1, 0.5, 2.4], "r²SCAN+rVV10": [-2.7, 0.0, 2.0], "optB88-vdW": [-1.8, 0.8, 2.6], "RPBE": [-2.6, 0.2, 2.1], "range": [0.9, 0.8, 0.6], "range_without_RPBE": [0.9, 0.8, 0.6]}}, "backward": {"rev-vdW-DF2_zero_point_change_to_the_top_eV": 0.0, "rev-vdW-DF2_prefactor_over_the_top_at_300_°C_per_s": "1.7e+12", "log10_rate_constant_per_s": {"rev-vdW-DF2": [-0.1, 2.0, 3.5], "r²SCAN+rVV10": [0.2, 2.3, 3.7], "optB88-vdW": [0.5, 2.5, 4.0], "RPBE": [0.9, 2.9, 4.3], "range": [1.0, 0.9, 0.8], "range_without_RPBE": [0.6, 0.5, 0.5]}}}, "in_rev-vdW-DF2": {"apart": {"MoO(NH)(OH)Cl*": "Mo to 4 Mo; Cl to 1 Mo; N to 1 Mo; O to 1 Mo (×2)", "MoO(OH)Cl*": "Mo to 4 Mo; Cl to 1 Mo; O to 1 Mo (×2)", "NH*": "N to 4 Mo"}, "along_the_path": {"before": {"eV_against_the_top_on_the_structures_mesh": -1.42, "parting_Mo1–N3_Å": 1.92, "bonded": "Mo to 4 Mo; Cl to 1 Mo; N to 1 Mo; O to 1 Mo (×2)"}, "top": {"eV_against_the_top_on_the_structures_mesh": 0.0, "parting_Mo1–N3_Å": 2.74, "bonded": "Mo to 4 Mo; Cl to 1 Mo; N to 2 Mo; O to 1 Mo (×2)"}, "after": {"eV_against_the_top_on_the_structures_mesh": -0.89, "parting_Mo1–N3_Å": 4.29, "bonded": "Mo to 4 Mo; Cl to 1 Mo; N to 4 Mo; O to 1 Mo (×2)"}}, "at_the_top": {"bonds_to_the_slab_Å": {"Mo1–Mo(s)": [2.64, 2.74, 2.9, 3.02], "Cl2–Mo(s)": [2.54], "N3–Mo(s)": [1.99, 2.33], "O5–Mo(s)": [2.1], "O7–Mo(s)": [2.0]}, "own_bonds_Å": {"Mo1–Cl2": 2.48, "N3–H4": 1.03, "Mo1–O5": 2.09, "O5–H6": 0.98, "Mo1–O7": 1.82}, "bader_charge_e": -1.7, "bader_charges_e": {"Mo1": 1.23, "Cl2": -0.61, "N3": -1.18, "H4": 0.33, "O5": -1.12, "H6": 0.56, "O7": -0.92}, "work_function_eV": {"clean": 4.15, "with_it": 4.25}, "d_band_centre_of_the_bonded_atoms_when_clean_eV": -0.29, "largest_move_of_a_slab_atom_Å": 0.35, "wavenumbers_cm-1": "176i 94 113 121 182 191 226 264 271 291 387 427 462 567 606 655 702 790 802 3324 3593", "structure_Å": "Mo1 0.00 0.00 1.65; Cl2 -1.72 -1.66 2.29; N3 2.18 -1.64 1.38; H4 2.16 -2.43 2.04; O5 -1.61 1.31 1.92; H6 -2.38 0.85 2.32; O7 1.19 1.37 1.68; Mo(s) -1.86 -1.46 -0.24; Mo(s) 1.16 1.52 -0.31; Mo(s) -1.75 1.43 -0.16; Mo(s) 1.02 -1.55 -0.23; Mo(s) 3.89 -1.49 -0.19"}}, "run_times": ["a search for a fragment's poses with the learned potential PET-MAD (115 atoms): 1,647 s on 16 vCPUs (Intel Xeon).", "a search for a step's saddles with the learned potential PET-MAD (115 atoms): 1,223 s on 16 vCPUs (Intel Xeon).", "rev-vdW-DF2 search for a saddle and its ends in our DFT code, with the learned potential PET-MAD choosing the steps (115 atoms): 1,369 s on 16 vCPUs (AMD EPYC).", "rev-vdW-DF2 relaxation of a slab in our DFT code (108 atoms): 56 s on 16 vCPUs (AMD EPYC).", "rev-vdW-DF2 single point on a slab in our DFT code, with a search for lower electronic states, 3 runs (108 to 115 atoms): 31 to 1,487 s each on 16 vCPUs (AMD EPYC, Intel Xeon).", "r²SCAN+rVV10 single point on a slab in our DFT code, with a search for lower electronic states, 2 runs (108 to 115 atoms): 227 to 441 s each on 16 vCPUs (AMD EPYC, Intel Xeon).", "optB88-vdW single point on a slab in our DFT code, with a search for lower electronic states, 2 runs (108 to 115 atoms): 95 to 309 s each on 16 vCPUs (Intel Xeon).", "RPBE single point on a slab in our DFT code, with a search for lower electronic states, 2 runs (108 to 115 atoms): 76 to 122 s each on 16 vCPUs (AMD EPYC, Intel Xeon).", "searches for saddles and their ends with a learned potential, and not DFT (115 atoms): 32 s on one shared H100.", "rev-vdW-DF2 force constants of an adsorbate by finite differences in our DFT code, 2 runs (115 atoms): 530 to 719 s each on 16 vCPUs (AMD EPYC, Intel Xeon)."]}